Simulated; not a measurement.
{"formula": "SrRu2Ge2", "space_group": "I4/mmm", "property": "optical response and colour of a metal", "method": {"name": "r²SCAN", "program": "dft", "known_error": "In our tests on 21 metals, its reflectance near 633 nm missed the measured one by 4 percentage points in the median, but by 19 to 28 in copper, TiN and AuAl₂, and in an earlier test by 38 in VN."}, "notes": ["The spectrum is that of independent particles, without local fields or spin–orbit coupling. The free electrons' damping isn't calculated, but taken as 0.1 eV. The transitions between bands are smeared by 0.1 eV, and their lifetimes, which would smooth peaks and dips, are left out.", "A reflectance is a flat surface's at normal incidence, and the colour is that of its mirror reflection in daylight. They and ε are means over polarisations. The film is free-standing and has that mean ε, and the sunlight is AM1.5G. The sphere is far smaller than the wavelength, and a value for a range is a mean over photon energy.", "The lowest plasmon is taken as the first energy at which ε₁ rises through zero with an ε₂ under 2, or under 5 if that zero is sharp. The strongest peak of energy loss can lie far higher. Over 8 eV ε₁ often grazes zero, so the plasmon can be many eV wide, and another zero could have counted. Its energy hasn't been tested against measurement."], "structure": {"cell": {"a": 4.32, "c": 10.322}, "sites": [["Sr", "2a", 0, 0, 0], ["Ru", "4d", 0, 0.5, 0.25], ["Ge", "4e", 0, 0, 0.3576]], "relaxed_in": "r²SCAN", "starting_structure": "a calculated one from the Materials Project"}, "values": {"unscreened_plasma_energy_of_free_electrons_eV": 2.86, "least_unscreened_plasma_energy_over_polarisations_eV": 2.7, "polarisation_of_plasmon_and_onset": "none, as they are those of the mean ε", "lowest_plasmon_eV": 15.41, "interband_onset_eV": null, "reflectance_percent": {"450 nm": 40, "550 nm": 41, "633 nm": 40, "650 nm": 41}, "permittivity_at_633_nm": {"ε1": 4.1, "ε2": 13}, "interband_ε2": {"0.5 eV": 29, "0.75 eV": 43, "1 eV": 27, "1.25 eV": 14, "1.5 eV": 13, "2 eV": 12, "3 eV": 11, "5 eV": 9.1}, "colour_CIELAB": {"L*": 70, "a*": -2, "b*": 1, "C*": 2}, "sunlight_absorbed_by_an_opaque_piece_percent": 53, "daylight_through_a_10_nm_film_percent": 34, "width_of_hyperbolic_range_eV": 0.0, "absorption_of_a_small_sphere_in_water_um2_per_um3": {"400 to 700 nm": 16, "700 to 1350 nm": 8.0}, "mean_interband_ε2_from_800_to_2500_nm": 27}, "ground_state": {"method": "r²SCAN", "program": "dft", "energy_above_hull_meV_per_atom": 0, "magnetic_order": "none"}, "notes_on_the_results": {"notes": ["The free electrons' plasma energy is 2.86 eV (2.9 across c and 2.7 along c). The mean ε₁ first rises through zero at 0.39 eV, but with an ε₂ of 24 that is too damped to count as a plasmon. The lowest zero that is sharp, or has little loss, is the plasmon at 15.41 eV.", "Up to 8 eV, the mean ε₂ of the transitions between bands has local peaks of 44 at 0.7 eV and 9.4 at 4.2 eV. It is already over 1 at 0.3 eV, the lowest energy that is looked at, so no onset is given. A clear window, in which it stays under 1 just above the plasmon, is looked for only where the plasmon lies under 5 eV.", "At 633 nm, by axis, ε is 4.5 + 15i across c and 3.3 + 6.7i along c. Depending on the polarisation, it reflects 45% across c and 29% along c, a contrast of 16 points.", "Between 0.5 and 5 eV, a small sphere of it in water absorbs with its most prominent peak at 3.84 eV, where its cross-section for each volume is 37 μm² per μm³ and ε is −0.27 + 8.0i for the polarisation that absorbs most. By 5 eV that cross-section has risen further, to 60. The sphere's plasmon needs ε₁ near −3.5 and a small ε₂.", "From 4.23 eV to 5.12 eV, ε₁ is negative for one polarisation and positive for another, and that is the widest of several such stretches. But to count as hyperbolic it has to be larger in size than ε₂ in both, and no such range is 0.05 eV wide. Within that stretch it comes nearest at 4.84 eV, where ε is −1.4 + 6.7i across c and 6.5 + 11i along c."]}, "run_times": {"this_property": ["r²SCAN single point with independent-particle optics (5 atoms, 600 k-points, 44 empty bands): 3.9 min on 4 vCPUs (Intel Xeon)."]}}